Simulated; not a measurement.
{"formula": "Mn2Ga", "space_group": "Pnma", "property": "Bader charges", "method": {"name": "r²SCAN, with Bader's analysis of the density", "program": "our DFT code", "known_error": "In our tests on over 100 crystals, our DFT code's and VASP's mean charges of an element differed by 0.01 e in the median, and by about 0.3 e at most, in perchlorates, where our DFT code's match a calculation with all the electrons."}, "notes": ["A Bader charge is not an oxidation state: in a salt it's usually smaller, and in an alloy it also counts how the atoms share the space.", "Our own script averages the atoms' charges, and gives any maximum of the density on a bond between two like atoms of a non-metal or metalloid to those atoms.", "Electrons between the atoms, as in an electride, count as an atom's unless the density has a maximum there.", "The remaining notes are on the crystal's structure and ground state.", "r²SCAN can give a metal moments that are too large, or that the real one lacks, and can choose the wrong order.", "r²SCAN's large moments on Mn made several metals' volumes over 5% too large in our tests."], "caution": "The crystal's structure or ground state is in some doubt; see the notes after the results.", "structure": {"cell": {"a": 5.419, "b": 3.965, "c": 8.044}, "sites": [["Mn", "4c", 0.0806, 0.25, 0.2272], ["Mn", "4c", 0.1549, 0.25, 0.5678], ["Ga", "4c", 0.1848, 0.25, 0.8932]], "relaxed_in": "r²SCAN", "starting_structure": "a calculated one from the Alexandria database"}, "values": {"mean_charges_e": {"Mn": 0.27, "Ga": -0.55}, "mean_basin_volumes_Å3": {"Mn": 13.3, "Ga": 16.6}}, "ground_state": {"method": "r²SCAN", "program": "our DFT code", "energy_above_hull_meV_per_atom": 25, "magnetic_order": "antiferromagnetic"}, "notes_on_the_results": {"notes": ["The remaining notes are on the crystal's structure and ground state.", "Another structure of this formula, one built by analogy with a form of Ni₂Ga, in space group P3m1, lies 7 meV per atom below the crystal."]}, "run_times": {"this_property": ["Our DFT code, r²SCAN single point with Bader charges (12 atoms, 500 k-points, spin-polarised): 50 s on 16 vCPUs (AMD EPYC)."]}}